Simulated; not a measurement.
{"formula": "NiS", "space_group": "P6_3/mmc", "property": "the elastic constants, and the bulk, shear and Young's moduli", "method": {"name": "small strains, starting from the crystal as relaxed in vdW-DF3-opt2", "program": "VASP 6.6.1", "run_in": "vdW-DF3-opt2", "as_run": ["VASP strained the relaxed crystal, in vdW-DF3-opt2."], "in_general": "The cell is strained slightly along each independent direction, its atoms are relaxed, and the elastic constants are read from the stresses, in the ground state's own method and magnetic order. The moduli are Hill's means for a dense polycrystal at 0 K. They say how a perfect crystal gives at first, and nothing of when it yields or breaks. Our DFT code, VASP or ABINIT gives the forces and stresses, and our own scripts fit the constants to them. Outside our DFT code they also relax the atoms, and they correct VASP's stress for its cutoff."}, "notes": ["VASP strained the relaxed crystal, in vdW-DF3-opt2."], "caution": "Some of these results are doubtful; see the notes after them.", "values": {"bulk_modulus_in_GPa": 145, "shear_modulus_in_GPa": 19, "Young's_modulus_in_GPa": 55}, "structure": {"cell": {"a": 3.432, "c": 5.16}, "sites": [["Ni", "2a", 0, 0, 0], ["S", "2c", "1/3", "2/3", 0.25]], "relaxed_in": "vdW-DF3-opt2", "starting_structure": "a measured one from the Crystallography Open Database"}, "notes_on_the_results": {"notes": ["Elastic constants in GPa (atoms relaxed under strains of about 2%, x along a and y in the plane of a and b): C₁₁ = 185, C₁₂ = 146, C₁₃ = 106, C₃₃ = 220, C₄₄ = 9.5.", "A polycrystal, by Hill's mean: bulk modulus 145 GPa, shear modulus 19.2 GPa, Young's modulus 55.2 GPa, Poisson's ratio 0.44. The crystal is so anisotropic that the mean is only a rough guide, since Reuss's and Voigt's bounds put the shear modulus between 15.2 and 23.2 GPa."]}, "run_times": {"this_calculation": ["The learned potential PET-OMat, finite-difference Hessian to precondition DFT's relaxation, 4 runs (4 atoms): 1 to 10 s each on 4 vCPUs (AMD EPYC), summing to 22 s.", "VASP, vdW-DF3-opt2 relaxation in a fixed cell for the elastic constants, 4 runs (4 atoms, 6,174 k-points): from 87 s (1 step) to 12 min (2 steps) on 16 vCPUs (Intel Xeon), summing to 25 min.", "Together these used 6.7 vCPU-hours."]}}